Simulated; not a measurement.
{"formula": "Zr12ZnIn3", "space_group": "P4/mmm", "property": "electric field gradients and quadrupole couplings", "method": {"name": "r²SCAN", "program": "dft", "known_error": "In our tests on 74 crystals, 83 quadrupole couplings of various elements lay typically 10% from the measured ones, and within 25% four times in five, though small ones can be far off."}, "notes": ["The gradients are for atoms at rest. Vzz is the tensor's principal value of largest size. A coupling is the size of eQVzz/h, for the isotope's tabulated quadrupole moment Q (Stone, IAEA, INDC(NDS)-0833, 2021). A site's number counts its element's sites in the structure's order.", "Spin–orbit coupling is left out, which can move the gradients at and beside In. In our tests it moved some heavy elements' by next to nothing, and Bi's in Bi₂Se₃ by over half."], "caution": "Some of these results are doubtful; see the notes after them.", "structure": {"cell": {"a": 4.439, "c": 17.714}, "sites": [["Zr", "1a", 0, 0, 0], ["Zr", "1b", 0, 0, 0.5], ["Zr", "2g", 0, 0, 0.2463], ["Zr", "4i", 0, 0.5, 0.1196], ["Zr", "4i", 0, 0.5, 0.3734], ["Zn", "1c", 0.5, 0.5, 0], ["In", "1d", 0.5, 0.5, 0.5], ["In", "2h", 0.5, 0.5, 0.2461]], "relaxed_in": "r²SCAN", "starting_structure": "a calculated one from the Alexandria database"}, "values": {"sites": {"Zr1": {"Vzz_1e21_V_per_m2": 3.23, "asymmetry": 0.0, "isotope": "91Zr", "quadrupole_coupling_size_MHz": 13.8, "highest_NQR_line_MHz": 4.13}, "Zr2": {"Vzz_1e21_V_per_m2": -1.51, "asymmetry": 0.0, "isotope": "91Zr", "quadrupole_coupling_size_MHz": 6.45, "highest_NQR_line_MHz": 1.93}, "Zr3": {"Vzz_1e21_V_per_m2": -1.85, "asymmetry": 0.0, "isotope": "91Zr", "quadrupole_coupling_size_MHz": 7.86, "highest_NQR_line_MHz": 2.36}, "Zr4": {"Vzz_1e21_V_per_m2": 1.02, "asymmetry": 0.04, "isotope": "91Zr", "quadrupole_coupling_size_MHz": 4.36, "highest_NQR_line_MHz": 1.31}, "Zr5": {"Vzz_1e21_V_per_m2": -1.73, "asymmetry": 0.04, "isotope": "91Zr", "quadrupole_coupling_size_MHz": 7.38, "highest_NQR_line_MHz": 2.21}, "Zn": {"Vzz_1e21_V_per_m2": -0.28, "asymmetry": 0.0, "isotope": "67Zn", "quadrupole_coupling_size_MHz": 0.812, "highest_NQR_line_MHz": 0.244}, "In1": {"Vzz_1e21_V_per_m2": 0.18, "asymmetry": 0.0, "Vzz_axis": "along c", "isotope": "115In", "quadrupole_coupling_size_MHz": 3.42, "highest_NQR_line_MHz": 0.57}, "In2": {"Vzz_1e21_V_per_m2": 0.28, "asymmetry": 0.0, "Vzz_axis": "along c", "isotope": "115In", "quadrupole_coupling_size_MHz": 5.17, "highest_NQR_line_MHz": 0.862}}}, "ground_state": {"method": "r²SCAN", "program": "dft", "energy_above_hull_meV_per_atom": 10, "magnetic_order": "none"}, "notes_on_the_results": {"notes": ["At In1, a coarser mesh of k-points changes the gradient by 21%.", "By Löwdin's projections, In1's p orbital along the axis of Vzz holds 0.89 electrons, and the two across it 0.89 each on average; In2's p orbital along the axis of Vzz holds 0.92 electrons, and the two across it 0.90 each on average. These counts move charge from anions to cations, so they compare only between sites with like neighbours, and to about 0.03 electron. In our tests an imbalance of under 0.2 electron followed the gradient poorly.", "At Zr1, Zr2, Zr3, Zr4, Zr5 and Zn, a coarser mesh of k-points may change the gradient by up to a quarter, or by 0.04 × 10²¹ V/m² where it is small."]}, "run_times": {"this_property": ["r²SCAN single point with electric field gradients (16 atoms, 588 k-points): 11 s on 16 vCPUs (AMD EPYC).", "r²SCAN single point with electric field gradients (16 atoms, 256 k-points): 42 s on 4 vCPUs (Intel Xeon).", "r²SCAN single point (16 atoms, 676 k-points): 20 s on 16 vCPUs (AMD EPYC).", "Together these used 11 vCPU-minutes."]}}